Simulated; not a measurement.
{"formula": "Li2GeO3", "space_group": "Cmc2_1", "property": "the optical frequencies, with the atoms that move in each", "method": {"name": "lattice dynamics at Γ, starting from the crystal as relaxed in LAK", "program": "VASP 6.6.1", "run_in": "LAK", "as_run": ["VASP calculated the vibrations at Γ from displacements in LAK, for the relaxed crystal."], "in_general": "The harmonic frequencies at the zone centre of the primitive cell are calculated in the ground state's own method and magnetic order, for a metal or an insulator. They leave out the longitudinal shift, anharmonicity and the rest of the zone, so they can't show that a crystal is stable. Against 15 or more crystals' measurements, r²SCAN's and HSE06's highest frequency was typically 2 or 3% off, more if soft. Our DFT code gives the force constants, or VASP the forces on displaced atoms, from which our own scripts take them. The scripts impose the crystal's symmetry and the acoustic sum rule, and find the modes."}, "notes": ["VASP calculated the vibrations at Γ from displacements in LAK, for the relaxed crystal."], "values": {"lowest_optical_vibration_at_Γ_in_cm⁻¹": 157, "highest_vibration_at_Γ_without_the_longitudinal_shift_in_cm⁻¹": 818}, "structure": {"cell": {"a": 9.603, "b": 5.478, "c": 4.903}, "sites": [["Li", "8b", 0.1755, 0.1577, 0], ["Ge", "4a", 0, 0.3207, 0.4894], ["O", "4a", 0, 0.3656, 0.8588], ["O", "8b", 0.1539, 0.1804, 0.3944]], "relaxed_in": "LAK", "starting_structure": "a measured one from the Crystallography Open Database"}, "notes_on_the_results": {"notes": ["Optical vibrations at Γ in cm⁻¹, each with the element that has the largest share of its kinetic energy: 157 (63% Ge), 177 (53% Ge), 239 (83% O), 248 (81% O), 257 (71% Ge), 266 (39% O), 288 (55% O), 296 (64% O), 306 (73% O), 325 (57% O), 350 (72% Li), 355 (80% Li), 378 (50% Li), 379 (57% O), 398 (62% O), 409 (72% O), 413 (61% O), 453 (68% Li), 474 (77% Li), 480 (82% Li), 496 (77% O), 515 (90% Li), 516 (80% Li), 517 (91% Li), 523 (81% Li), 523 (73% Li), 564 (79% O), 683 (93% O), 726 (89% O), 797 (96% O), 815 (91% O), 818 (79% O), 818 (79% O). In a polar crystal these are the transverse frequencies.", "Each element's frequency in cm⁻¹, if one of its atoms moved in every primitive cell, all in step, with the other atoms held, as a root mean square over sites and directions: Li 434, Ge 366 and O 519. The root mean square of all the frequencies at Γ, with the three acoustic ones as zero, is 469 cm⁻¹."]}, "run_times": {"this_calculation": ["VASP, LAK forces in one displaced cell for Γ phonons, 20 runs (12 atoms, 72 k-points): 66 s to 2.8 min each on 16 vCPUs, summing to 36 min."]}}